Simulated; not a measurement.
{"conductor": "Rh (fcc)", "space_group": "Fm-3m (225)", "shape": "a free-standing (100) film", "atoms_in_the_bare_cut's_repeat": "Rh4", "cover_on_the_upper_face": "Cl", "nominal_thickness_nm_at_r²SCAN's_lattice": 0.76, "series": ["The (100) films of Rh (fcc), with Cl on the upper face", "Covers on the 0.76 nm (100) film of Rh (fcc)"], "about": "The ballistic conductance counts the channels that are open along the current, with the atoms at rest. It's the most that this perfect periodic structure could pass, with ideal contacts, and isn't a resistivity: a real line conducts far less once it's longer than a mean free path, and roughness can scatter its surface's states most.", "method": "Plane-wave PAW DFT in VASP, in r²SCAN, PBEsol and RPBE, at 450 eV, with the datasets Cl and Rh_pv, about 13 Å of vacuum and no dipole correction. The structure is r²SCAN's, and in PBEsol and RPBE it's scaled evenly to that method's own bulk volume, without being relaxed again. The self-consistent run, which gives the work function, has a Gaussian smearing of 0.06 eV, and k-points that span 60 Å or more. In its fixed potential we took the bands and their slopes at 1404 k-points in r²SCAN, on a mesh that is 3 times as fine near the Fermi level. Our own script then continued each level linearly across its cell of that mesh, found the chemical potential at 300 K, and averaged the number of open channels over the electrons' energies. The bulk's values are calculated likewise, along the same direction. The nominal thickness is that of a layer that holds the conductor's atoms at the bulk's mean volume for an atom. The adsorption energy is over the bare film and half of a molecule of Cl2, at 0 K and with no zero-point energy, so a negative one binds. 1 fΩ m² is 10⁻¹⁵ Ω m², and one quantum is 77.5 µS.", "structure_found_by": "It's a flat cut through the crystal. It keeps r²SCAN's bulk lattice along its plane, in the shortest repeat. PBEsol relaxed all its atoms, both as cut and from a shaken start with no symmetry. The shaken one ended no lower, to within 4 meV, so r²SCAN then relaxed the other. Longer repeats and other packings weren't searched, so it needn't be the lowest form, and a real film might reconstruct or break up. One Cl atom in each 2 of those repeats was then set on the upper face at 6 places in turn, and the whole film was shaken and relaxed in PBEsol. Those ended up to 0.04 eV apart, and r²SCAN relaxed the lowest, in any symmetry that it nearly had and that cost it no energy. It did the same for the next that was over 0.02 eV higher, and this is the lower of the two. Other coverages, other orders and starts beneath the face weren't tried. The cover has one atom in every 2 repeats of the bare film, or 6.9 per nm². It's perfectly ordered, so it changes the bands but scatters nothing. Its atoms lie 3.8 Å apart, in rows that are 3.8 Å apart and run at 45° to [011] and 0° to [001]. r²SCAN's relaxation has 0.1 eV of smearing, and k-points that span 40 Å or more. With those it also tried a start with parallel moments and one with mixed signs. No moment of 0.1 μB stayed that lowers the cell by 3 meV, so the final runs start with no spin. The bare film, with which it's compared, is magnetic.", "tests": "Our sums gave free electrons' exact conductance within 1% in one, two and three dimensions, but they can miscount at a node or a small gap, usually upwards, unless the mesh there is very fine. Several metals' bulk conductances are within about 1% of those that a second code, our DFT code, gave by another method, and CoSi's and CuAl2's within 3%. A finer mesh moved most tested bulks' by at most about 1%. In seven films, of Cu, Ru, Mo, NiAl, MoP, CoSi and NbAs, a cutoff of 600 eV, 5 Å more vacuum, denser k-points or a finer mesh for the bands moved r²SCAN's conductance by at most 1.1%, its excess energy by 0.4% and its work function by 0.03 eV (0.7%). ", "lab_check": "The conductance hasn't been checked against measurements. The work functions missed our check, on 24 clean faces of ten elements, in films of 1.5 nm or more, against Derry, Kern and Worth's recommended values (as arXiv:1902.07811 quotes them). On average r²SCAN's were 0.28 eV (5.9%) off, PBEsol's 0.20 eV (4.2%) and RPBE's 0.41 eV (8.7%), mostly too low, where our mark was 5%. Their changes between faces were 38 to 43% off, against a mark of 35%, though about 89% had the right sign.", "doubts": ["Some of these results are doubtful; see the notes after them."], "results": {"r²SCAN": {"ballistic_conductance_along": {"[011]": {"in_quanta_of_2e2_over_h_per_nm_of_width": 13.9, "per_area_of_the_cross_section_per_fOhm_m2": 1.42, "the_bulk's_per_fOhm_m2": 2.31, "over_the_bulk's": 0.613, "over_the_bare_film's": 0.809, "quanta_with_the_chemical_potential_shifted_by_eV": {"-0.2": 16.4, "-0.1": 15.0, "+0.1": 12.2, "+0.2": 11.4}, "conductivity_over_the_bulk's_if_all_states_had_one_lifetime": 0.362}, "[001]": {"in_quanta_of_2e2_over_h_per_nm_of_width": 14.8, "per_area_of_the_cross_section_per_fOhm_m2": 1.51, "the_bulk's_per_fOhm_m2": 2.38, "over_the_bulk's": 0.635, "over_the_bare_film's": 0.836, "quanta_with_the_chemical_potential_shifted_by_eV": {"-0.2": 17.0, "-0.1": 15.9, "+0.1": 13.7, "+0.2": 13.5}, "conductivity_over_the_bulk's_if_all_states_had_one_lifetime": 0.373}}, "density_of_states_at_the_chemical_potential_per_eV_and_atom_of_the_conductor": 1.63, "the_bulk's_density_of_states": 1.23, "mean_of_the_two_faces'_work_functions_eV": 5.4, "adsorption_energy_eV_per_atom": -2.26}, "PBEsol": {"lengths_scaled_by": 0.9935, "ballistic_conductance_along": {"[011]": {"in_quanta_of_2e2_over_h_per_nm_of_width": 14.0, "per_area_of_the_cross_section_per_fOhm_m2": 1.43, "the_bulk's_per_fOhm_m2": 2.33, "over_the_bulk's": 0.616, "over_the_bare_film's": 0.584, "quanta_with_the_chemical_potential_shifted_by_eV": {"-0.2": 16.5, "-0.1": 15.1, "+0.1": 12.2, "+0.2": 11.3}, "conductivity_over_the_bulk's_if_all_states_had_one_lifetime": 0.369}, "[001]": {"in_quanta_of_2e2_over_h_per_nm_of_width": 15.0, "per_area_of_the_cross_section_per_fOhm_m2": 1.53, "the_bulk's_per_fOhm_m2": 2.39, "over_the_bulk's": 0.641, "over_the_bare_film's": 0.598, "quanta_with_the_chemical_potential_shifted_by_eV": {"-0.2": 17.1, "-0.1": 16.1, "+0.1": 13.8, "+0.2": 13.6}, "conductivity_over_the_bulk's_if_all_states_had_one_lifetime": 0.378}}, "density_of_states_at_the_chemical_potential_per_eV_and_atom_of_the_conductor": 1.64, "the_bulk's_density_of_states": 1.24, "mean_of_the_two_faces'_work_functions_eV": 5.37, "adsorption_energy_eV_per_atom": -2.24}, "RPBE": {"lengths_scaled_by": 1.0128, "ballistic_conductance_along": {"[011]": {"in_quanta_of_2e2_over_h_per_nm_of_width": 13.8, "per_area_of_the_cross_section_per_fOhm_m2": 1.39, "the_bulk's_per_fOhm_m2": 2.26, "over_the_bulk's": 0.613, "over_the_bare_film's": 0.683, "quanta_with_the_chemical_potential_shifted_by_eV": {"-0.2": 16.2, "-0.1": 15.1, "+0.1": 11.8, "+0.2": 11.3}, "conductivity_over_the_bulk's_if_all_states_had_one_lifetime": 0.363}, "[001]": {"in_quanta_of_2e2_over_h_per_nm_of_width": 14.7, "per_area_of_the_cross_section_per_fOhm_m2": 1.48, "the_bulk's_per_fOhm_m2": 2.33, "over_the_bulk's": 0.637, "over_the_bare_film's": 0.697, "quanta_with_the_chemical_potential_shifted_by_eV": {"-0.2": 16.8, "-0.1": 16.0, "+0.1": 13.5, "+0.2": 13.4}, "conductivity_over_the_bulk's_if_all_states_had_one_lifetime": 0.373}}, "density_of_states_at_the_chemical_potential_per_eV_and_atom_of_the_conductor": 1.83, "the_bulk's_density_of_states": 1.38, "mean_of_the_two_faces'_work_functions_eV": 5.21, "adsorption_energy_eV_per_atom": -1.75}}, "agreement_on_the_conductance_per_area": {"[011]": {"range_across_methods_as_percent_of_their_mean": 3, "it_is": "below the bulk's in every method"}, "[001]": {"range_across_methods_as_percent_of_their_mean": 4, "it_is": "below the bulk's in every method"}}, "inside_the_film": {"about": "In r²SCAN. The shares of the conductance along [011] weigh each state by its projections on the atoms' spheres, which favour d orbitals.", "layers": 4, "spacings_of_the_top_layers_in_the_bulk_and_here_A": [[1.902, 1.885], [1.902, 1.903], [1.902, 1.829]], "the_cover": {"atoms_per_nm2": 6.9, "height_over_the_conductor's_highest_atom_A": 1.89, "bonds_within_1.25_times_its_shortest_A": {"Rh": [2.34, 2.34]}, "percent_of_the_conductance": 1.7}, "percent_of_the_conductance_by_layer_from_the_top": [["Rh2", 24.8], ["Rh2", 21.8], ["Rh2", 22.9], ["Rh2", 28.9]]}, "structure_in_r²SCAN": {"repeat_A": [[2.6902, 2.6902, 0.0], [-2.6902, 2.6902, 0.0]], "currents'_directions": {"[011]": [1.0, 0.0, 0.0], "[001]": [0.707, 0.707, 0.0]}, "atoms_A": [["Rh", 1.387, 1.276, 7.572], ["Rh", 0.049, -0.077, 9.401], ["Rh", 1.398, 1.276, 11.303], ["Rh", 0.049, -0.108, 13.188], ["Rh", 1.402, 3.967, 7.572], ["Rh", 0.049, 2.63, 9.401], ["Rh", 1.391, 3.967, 11.303], ["Rh", 0.049, 2.661, 13.188], ["Cl", 0.049, 1.276, 15.078]]}, "notes_on_the_results": {"doubts": ["Of the bare film. It has moments in r²SCAN, unlike the bulk in these runs. r²SCAN tends to overestimate a metal's moments, so they may be too large or spurious.", "Of the bare film. The methods differ by over half on the largest moment, which is part of their spread."]}, "run_times": ["r²SCAN relaxation of a bulk crystal, in VASP, 2 runs (1 atoms): 15 to 30 s each on 16 vCPUs (AMD EPYC).", "r²SCAN bands of a bulk crystal, in VASP (1 atoms): 231 s on 16 vCPUs (Intel Xeon).", "PBEsol relaxation of a bulk crystal, in VASP, 2 runs (1 atoms): 5 to 12 s each on 16 vCPUs (AMD EPYC).", "PBEsol bands of a bulk crystal, in VASP (1 atoms): 99 s on 16 vCPUs (AMD EPYC).", "RPBE relaxation of a bulk crystal, in VASP, 2 runs (1 atoms): 14 to 16 s each on 16 vCPUs (AMD EPYC).", "RPBE bands of a bulk crystal, in VASP (1 atoms): 103 s on 16 vCPUs (AMD EPYC).", "PBEsol relaxation of a film, in VASP, 10 runs (4 to 9 atoms): 28 to 782 s each on 16 vCPUs (AMD EPYC, Intel Xeon).", "r²SCAN relaxation of a film, in VASP, 5 runs (4 to 9 atoms): 136 to 772 s each on 16 vCPUs (AMD EPYC, Intel Xeon).", "r²SCAN single point of a film, in VASP, 9 runs (4 to 9 atoms): 128 to 1,559 s each on 16 vCPUs (AMD EPYC).", "r²SCAN bands of a film, in VASP, 2 runs (4 to 9 atoms): 3,297 to 4,618 s each on 16 vCPUs (AMD EPYC).", "r²SCAN single point of a bulk crystal, in VASP (1 atoms): 55 s on 16 vCPUs (AMD EPYC).", "PBEsol bands of a film, in VASP, 2 runs (4 to 9 atoms): 662 to 4,373 s each on 16 vCPUs (AMD EPYC).", "PBEsol single point of a film, in VASP, 3 runs (4 atoms): 67 to 92 s each on 16 vCPUs (AMD EPYC, Intel Xeon).", "PBEsol single point of a bulk crystal, in VASP (1 atoms): 31 s on 16 vCPUs (AMD EPYC).", "RPBE bands of a film, in VASP, 2 runs (4 to 9 atoms): 1,033 to 4,557 s each on 16 vCPUs (AMD EPYC).", "RPBE single point of a film, in VASP, 3 runs (4 atoms): 91 to 106 s each on 16 vCPUs (AMD EPYC, Intel Xeon).", "RPBE single point of a bulk crystal, in VASP (1 atoms): 21 s on 16 vCPUs (AMD EPYC).", "PBEsol relaxation of a film, in VASP, which ended unfinished (9 atoms): 1,408 s on 16 vCPUs (AMD EPYC).", "r²SCAN relaxation of a molecule, in VASP, 2 runs (2 atoms): 20 to 36 s each on 16 vCPUs (Intel Xeon).", "r²SCAN single point of a molecule, in VASP (2 atoms): 18 s on 16 vCPUs (AMD EPYC).", "PBEsol relaxation of a molecule, in VASP, 2 runs (2 atoms): 10 to 11 s each on 16 vCPUs (Intel Xeon).", "PBEsol single point of a molecule, in VASP (2 atoms): 6 s on 16 vCPUs (Intel Xeon).", "RPBE relaxation of a molecule, in VASP, 2 runs (2 atoms): 8 to 14 s each on 16 vCPUs (AMD EPYC).", "RPBE single point of a molecule, in VASP (2 atoms): 9 s on 16 vCPUs (AMD EPYC)."]}